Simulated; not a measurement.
{"formula": "Tl3YCl6", "space_group": "C2", "property": "orbital make-up of the electronic states", "method": {"name": "r²SCAN+rVV10, with Löwdin's projections of the states", "program": "our DFT code", "known_error": "In our tests on 61 crystals, our DFT code and VASP agreed within 0.05 eV on a centre and 1 point on a share nine times in ten, but another choice of orbitals often changes a share by 10 to 60% of itself, and typically moves a centre by 0.1 eV, or by 0.3 for an early metal's d and 0.7 for a metal's p."}, "notes": ["Our DFT code projects the states on free atoms' orbitals, made orthogonal by Löwdin's method, and our own script averages over energy, so counts and shares are approximate.", "A shell's centre is the mean energy of the middle 80% of its filled states, over all its element's atoms, and its marks are the means around their 10% and 90% points. Its count includes its share of the bonds, so a formally empty shell has one too.", "Energies are from the valence-band top, and states are counted down to −17 eV. A shell may have gaps between its marks, so its centre is a mean and needn't be a level. Weight in a distant band can pull a mark far out, and the centre too.", "The shares of the highest filled and the lowest empty state are means over any states that are degenerate with them. Those within 0.3 eV can differ, since a flatter band nearby can outweigh that state.", "The rest of the states lies in shells that aren't named, such as most elements' outer s, or in no orbital, as between the atoms. Most metals' empty p shells aren't projected on, so their neighbours' counts and shares take in part of that weight.", "The d shell of Y is wide enough to take in part of the neighbours' states, so its weight in the filled states can be too high.", "These states are calculated without spin–orbit coupling, which would split Tl 6p.", "The remaining notes are on the crystal's structure and ground state.", "The gap of a halide in r²SCAN+rVV10 is typically 25 to 35% too narrow, by our tests.", "With spin–orbit coupling a gap in r²SCAN+rVV10 is usually too narrow, so it needn't be nearer the real one than the gap without."], "values": {"filled_shells": {"Tl 6s": {"electrons_per_atom": 1.9, "centre_eV": -2.87, "lower_mark_eV": -4.4, "upper_mark_eV": -0.2}, "Tl 6p": {"electrons_per_atom": 0.7, "centre_eV": null, "lower_mark_eV": null, "upper_mark_eV": -1.3}, "Y 4d": {"electrons_per_atom": 1.6, "centre_eV": null, "lower_mark_eV": null, "upper_mark_eV": -1.1}, "Cl 3p": {"electrons_per_atom": 5.4, "centre_eV": -1.73, "lower_mark_eV": -3.0, "upper_mark_eV": -0.7}}, "shares_within_0.3_eV_of_the_valence_band_top_percent": {"Cl 3p": 62, "Tl 6s": 33, "Y 4d": 2, "Tl 6p": 1, "the rest": 1}, "shares_within_0.3_eV_of_the_conduction_band_bottom_percent": {"Tl 6p": 81, "Cl 3p": 5, "Y 4d": 3, "Tl 6s": 1, "the rest": 10}, "shares_of_the_highest_filled_state_percent": {"Cl 3p": 65, "Tl 6s": 35, "the rest": 1}, "shares_of_the_lowest_empty_state_percent": {"Tl 6p": 86, "Cl 3p": 4, "Y 4d": 1, "the rest": 10}}, "structure": {"cell": {"a": 8.075, "b": 12.682, "c": 7.19, "beta": 109.36}, "sites": [["Tl", "2a", 0, 0, 0], ["Tl", "2a", 0, 0.3069, 0], ["Tl", "2b", 0, 0.8402, 0.5], ["Y", "2a", 0, 0.6482, 0], ["Cl", "4c", 0.1829, 0.6514, 0.7558], ["Cl", "4c", 0.2087, 0.7981, 0.21], ["Cl", "4c", 0.2107, 0.5015, 0.2124]], "relaxed_in": "r²SCAN+rVV10", "starting_structure": "a calculated one, made by putting other elements into a structure from the Materials Project or the Crystallography Open Database and relaxing it with the learned potential PET-OMat"}, "ground_state": {"method": "r²SCAN+rVV10", "program": "our DFT code", "energy_above_hull_meV_per_atom": 76, "magnetic_order": "none"}, "notes_on_the_results": {"notes": ["Part of Tl 6p lies far down, among the s bands, which pull its lower mark down to −13.9 eV, and can pull its centre too, which comes out at −4.36 eV, so neither is given as a value.", "Part of Y 4d lies far down, among the s bands, which pull its lower mark down to −13.9 eV, and can pull its centre too, which comes out at −3.80 eV, so neither is given as a value.", "The remaining notes are on the crystal's structure and ground state.", "Another structure of this formula, one built by analogy with a form of K₃YCl₆, in space group P2_1/c, lies 61 meV per atom below the crystal."]}, "run_times": {"this_property": ["Our DFT code, r²SCAN+rVV10 single point with density of states (10 atoms, 4×4×4 k-mesh, 648-point k-mesh for the density of states): 84 s on 16 vCPUs (Intel Xeon)."]}}